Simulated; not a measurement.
{"material": "amorphous Al₀.₅Hf₀.₅O₁.₀₇N₀.₄₆ on GaN", "family": "amorphous insulators on GaN and silicon carbide", "design": {"channel": "GaN", "host": "Al", "guest": "Hf", "share": 0.5, "nitrogen": 0.3}, "what": "one cell of amorphous Al₀.₅Hf₀.₅O₁.₀₇N₀.₄₆", "formula": "Al22Hf22N20O47", "method": "Quenched from the melt with the learned potential PET-MAD, which also gave the vibrations, and relaxed with its cell in r²SCAN (our DFT code). The gap with vibrations is from one snapshot, so its difference from the gap at rest is noisy. A gap is at Γ. It passes over one filled level for every 20 anions, and up to as many empty ones that are spread over fewer than ten atoms. The optical permittivity is from r²SCAN in VASP.", "check_against_measurements": {"summary": "Barriers for holes were compared with 18 photoemission values from three groups, mostly of simple oxides on GaN. A change of insulator within one group's values was 0.63 eV off, against 1.03 eV for predicting no change, but among the metal oxides alone it was hardly better than predicting no change. Barriers for electrons failed the same check (1.6 eV off, no better than no change), and oxynitrides, the interface's own dipole and the other properties are unchecked.", "properties": {"barrier for holes": {"bar": "missed, with an error in a change of 0.63 eV, where 0.5 was allowed and predicting no change gives 1.03", "least_change_taken_as_resolved": "0.65 eV"}}, "failed": {"barrier for electrons": "an error in a change of 1.63 eV, against a bar of 0.50 and 1.60 for predicting no change"}}, "known_limit": "Against 12 measured cases on GaN and SiC, ten of this method's conduction edges were within about 0.8 eV, as often high as low. MgO's was about 3 eV too low, and that of an oxide of Al and Ti 1.5 eV too high. So a change in the barrier for electrons between insulators was no better than predicting none.", "caveats": ["By our own rule, a cell is partly crystallised if its cations' strongest Bragg peak is over half a perfect crystal's. Glassy ones have 0.15 to 0.4 of it, and some lie between.", "The hybrid's gaps of these glasses can miss those of real films by about 2 eV either way. Silica's is 9.9 eV against a measured 8.9 (Afanas'ev and Stesmans, 2000), and MgO's barriers on GaN are 2.3 eV for holes and 0.1 for electrons, against a measured 1.2 and 2.8 (Supardan and colleagues, 2019)."], "quench_ps": 13.8, "partly_crystallised": false, "density_g_cm3": 6.838, "optical_permittivity_zz": 4.149, "gap_ev": {"r2scan": 3.524, "hse06": 4.421, "dielectric_dependent_pbe0": 5.084, "dielectric_dependent_pbe0_with_vibrations": 4.838}, "cations": {"Al": {"anions_around": 4.455, "median_bond_angstrom": 1.835}, "Hf": {"anions_around": 5.864, "median_bond_angstrom": 2.127}}, "largest_force_left_ev_angstrom": 0.051, "structure_from_learned_potential": {"lattice_angstrom": [[11.033, 0.0, 0.0], [0.0, 11.033, 0.0], [0.0, 0.0, 11.033]], "sites_fractional": [["O", 0.2869, 0.3502, 0.2417], ["O", 0.1349, 0.9326, 0.5747], ["O", 0.1065, 0.64, 0.6306], ["Al", 0.1898, 0.3124, 0.3601], ["N", 0.5944, 0.196, 0.8498], ["Hf", 0.6121, 0.1132, 0.6751], ["Al", 0.1596, 0.442, 0.8455], ["O", 0.0257, 0.7561, 0.4066], ["Hf", 0.2164, 0.0186, 0.1734], ["Hf", 0.6255, 0.3848, 0.8546], ["O", 0.6592, 0.1161, 0.115], ["O", 0.3747, 0.9735, 0.4755], ["N", 0.4388, 0.1898, 0.6467], ["N", 0.1547, 0.1743, 0.0795], ["O", 0.3695, 0.5552, 0.5953], ["Hf", 0.7816, 0.4082, 0.6139], ["Al", 0.7742, 0.7209, 0.6213], ["Hf", 0.4033, 0.2058, 0.8547], ["O", 0.2409, 0.1068, 0.8202], ["Hf", 0.1178, 0.8298, 0.9393], ["O", 0.9805, 0.7385, 0.8542], ["Al", 0.2418, 0.3173, 0.0922], ["Al", 0.012, 0.1628, 0.1637], ["Al", 0.0847, 0.56, 0.1228], ["O", 0.551, 0.345, 0.2211], ["N", 0.7198, 0.3637, 0.0304], ["O", 0.2225, 0.3711, 0.7117], ["O", 0.5421, 0.1495, 0.3511], ["Al", 0.4032, 0.6456, 0.4568], ["O", 0.0519, 0.1229, 0.6694], ["N", 0.5766, 0.8314, 0.0873], ["O", 0.3436, 0.11, 0.2612], ["Al", 0.2408, 0.8893, 0.4567], ["O", 0.806, 0.3612, 0.7917], ["N", 0.9287, 0.2952, 0.5461], ["O", 0.5271, 0.5566, 0.3845], ["Hf", 0.8504, 0.655, 0.139], ["N", 0.6083, 0.42, 0.661], ["Al", 0.7615, 0.2435, 0.1307], ["N", 0.1121, 0.4185, 0.4617], ["O", 0.8006, 0.2407, 0.2887], ["Al", 0.6137, 0.4641, 0.1169], ["N", 0.2501, 0.9162, 0.0339], ["N", 0.7036, 0.7752, 0.7633], ["O", 0.0728, 0.2929, 0.8874], ["Hf", 0.1123, 0.2861, 0.6022], ["Al", 0.029, 0.8406, 0.2535], ["Al", 0.0047, 0.8503, 0.5334], ["Al", 0.4201, 0.4414, 0.3037], ["N", 0.0324, 0.9841, 0.8771], ["O", 0.3689, 0.7125, 0.0724], ["O", 0.9003, 0.9615, 0.4712], ["Hf", 0.7354, 0.9218, 0.1338], ["O", 0.3063, 0.5656, 0.3451], ["Al", 0.1122, 0.1381, 0.9196], ["Hf", 0.3974, 0.5681, 0.9511], ["O", 0.2474, 0.5863, 0.8369], ["N", 0.7155, 0.1788, 0.5376], ["O", 0.5891, 0.9499, 0.5961], ["Hf", 0.9084, 0.3771, 0.9449], ["O", 0.9123, 0.8068, 0.6524], ["O", 0.401, 0.3468, 0.446], ["O", 0.0114, 0.494, 0.8182], ["O", 0.0355, 0.5431, 0.2794], ["Hf", 0.8832, 0.1093, 0.5849], ["Al", 0.614, 0.0648, 0.9458], ["O", 0.2197, 0.8494, 0.7828], ["O", 0.4515, 0.52, 0.1462], ["N", 0.6835, 0.6006, 0.2061], ["O", 0.7989, 0.0367, 0.7262], ["O", 0.4643, 0.7656, 0.6074], ["Hf", 0.4833, 0.1817, 0.1696], ["O", 0.5351, 0.9625, 0.8308], ["Al", 0.5012, 0.8707, 0.4885], ["Hf", 0.4186, 0.8749, 0.9779], ["O", 0.2119, 0.1945, 0.4711], ["O", 0.7893, 0.4786, 0.4295], ["Hf", 0.1432, 0.6056, 0.4369], ["O", 0.3823, 0.2706, 0.0359], ["O", 0.9041, 0.2153, 0.0623], ["O", 0.0504, 0.2597, 0.2859], ["Hf", 0.4288, 0.3917, 0.6399], ["Hf", 0.6387, 0.7146, 0.9268], ["O", 0.7554, 0.9846, 0.9589], ["N", 0.4578, 0.7346, 0.8507], ["Al", 0.7924, 0.8654, 0.3862], ["N", 0.2662, 0.7365, 0.4984], ["Hf", 0.3981, 0.1602, 0.4657], ["O", 0.4721, 0.7804, 0.3588], ["O", 0.4626, 0.0609, 0.0164], ["O", 0.021, 0.0033, 0.1898], ["O", 0.8472, 0.5793, 0.6547], ["O", 0.0676, 0.7314, 0.1197], ["Al", 0.5505, 0.837, 0.7251], ["Al", 0.6981, 0.1445, 0.3753], ["Hf", 0.9407, 0.382, 0.3768], ["Al", 0.984, 0.6265, 0.735], ["O", 0.1779, 0.8993, 0.3103], ["Al", 0.6861, 0.5959, 0.3815], ["N", 0.859, 0.8191, 0.2386], ["Hf", 0.8582, 0.8901, 0.8303], ["O", 0.7113, 0.9885, 0.3178], ["N", 0.7175, 0.7403, 0.4673], ["O", 0.8018, 0.7693, 0.0069], ["Hf", 0.2884, 0.699, 0.6853], ["Al", 0.147, 0.9965, 0.7319], ["O", 0.1965, 0.4644, 0.0328], ["N", 0.9392, 0.5141, 0.0607], ["Hf", 0.5016, 0.6931, 0.2015], ["N", 0.5888, 0.5461, 0.9559], ["N", 0.4266, 0.3902, 0.8364]]}, "structure_after_r2scan": {"lattice_angstrom": [[11.347, -0.159, 0.053], [-0.159, 10.977, -0.249], [0.053, -0.249, 10.834]], "sites_fractional": [["O", 0.2852, 0.3484, 0.2478], ["O", 0.1292, 0.9348, 0.5706], ["O", 0.1106, 0.637, 0.633], ["Al", 0.1835, 0.3122, 0.362], ["N", 0.5848, 0.1955, 0.8556], ["Hf", 0.6102, 0.1172, 0.6749], ["Al", 0.1575, 0.444, 0.855], ["O", 0.0311, 0.7544, 0.4024], ["Hf", 0.2137, 0.0194, 0.1716], ["Hf", 0.6278, 0.3855, 0.8588], ["O", 0.659, 0.1169, 0.1177], ["O", 0.3629, 0.9795, 0.4811], ["N", 0.4434, 0.1929, 0.6451], ["N", 0.153, 0.1731, 0.078], ["O", 0.3716, 0.5574, 0.6002], ["Hf", 0.7749, 0.3997, 0.6087], ["Al", 0.7841, 0.7154, 0.6172], ["Hf", 0.3997, 0.2109, 0.8479], ["O", 0.2368, 0.1102, 0.8144], ["Hf", 0.1148, 0.8311, 0.9317], ["O", 0.9777, 0.7352, 0.851], ["Al", 0.2443, 0.3152, 0.0947], ["Al", 0.0113, 0.1582, 0.1595], ["Al", 0.0807, 0.5577, 0.1222], ["O", 0.5478, 0.3464, 0.2231], ["N", 0.7207, 0.3623, 0.0323], ["O", 0.2277, 0.3691, 0.7239], ["O", 0.5416, 0.1453, 0.3543], ["Al", 0.4065, 0.6505, 0.4627], ["O", 0.0465, 0.1253, 0.6677], ["N", 0.5826, 0.8287, 0.0875], ["O", 0.3421, 0.1113, 0.2624], ["Al", 0.2343, 0.8873, 0.4561], ["O", 0.8007, 0.3595, 0.7895], ["N", 0.9304, 0.2989, 0.5475], ["O", 0.5292, 0.5639, 0.3854], ["Hf", 0.8453, 0.6573, 0.1266], ["N", 0.6092, 0.4293, 0.6673], ["Al", 0.7626, 0.2439, 0.132], ["N", 0.1125, 0.4206, 0.4696], ["O", 0.7978, 0.2429, 0.2923], ["Al", 0.614, 0.4622, 0.1201], ["N", 0.2507, 0.9087, 0.0321], ["N", 0.7045, 0.7758, 0.7546], ["O", 0.0659, 0.2896, 0.8864], ["Hf", 0.1091, 0.2942, 0.6104], ["Al", 0.0283, 0.8386, 0.2505], ["Al", 0.9995, 0.8554, 0.5268], ["Al", 0.4201, 0.4432, 0.3052], ["N", 0.0324, 0.984, 0.873], ["O", 0.3773, 0.7129, 0.0821], ["O", 0.9014, 0.9649, 0.4677], ["Hf", 0.7361, 0.9238, 0.1318], ["O", 0.3119, 0.563, 0.3522], ["Al", 0.1102, 0.1404, 0.9159], ["Hf", 0.4009, 0.5657, 0.9506], ["O", 0.2434, 0.5923, 0.8486], ["N", 0.7177, 0.1903, 0.5439], ["O", 0.5881, 0.9527, 0.5878], ["Hf", 0.9066, 0.3699, 0.9416], ["O", 0.9125, 0.8147, 0.6498], ["O", 0.4111, 0.3497, 0.448], ["O", 0.0146, 0.4841, 0.8114], ["O", 0.0486, 0.5314, 0.2797], ["Hf", 0.8828, 0.1144, 0.5866], ["Al", 0.6107, 0.0624, 0.9469], ["O", 0.2162, 0.8532, 0.7768], ["O", 0.4533, 0.5165, 0.1463], ["N", 0.6877, 0.5994, 0.2061], ["O", 0.7982, 0.0407, 0.7264], ["O", 0.4632, 0.7684, 0.6031], ["Hf", 0.4837, 0.1789, 0.1721], ["O", 0.5379, 0.9567, 0.8291], ["Al", 0.482, 0.8825, 0.4906], ["Hf", 0.4186, 0.8682, 0.9835], ["O", 0.2123, 0.2034, 0.4757], ["O", 0.7875, 0.4716, 0.4273], ["Hf", 0.1483, 0.6047, 0.4368], ["O", 0.3792, 0.2607, 0.0375], ["O", 0.903, 0.2136, 0.0647], ["O", 0.0469, 0.2546, 0.2895], ["Hf", 0.4366, 0.399, 0.6405], ["Hf", 0.6352, 0.7168, 0.9188], ["O", 0.7502, 0.9858, 0.9552], ["N", 0.4574, 0.7264, 0.8486], ["Al", 0.7914, 0.8657, 0.3842], ["N", 0.2694, 0.7399, 0.5029], ["Hf", 0.3925, 0.1655, 0.4624], ["O", 0.4729, 0.7872, 0.3585], ["O", 0.4681, 0.0482, 0.0279], ["O", 0.0248, 0.9993, 0.1839], ["O", 0.853, 0.5762, 0.6534], ["O", 0.0647, 0.7269, 0.1182], ["Al", 0.5594, 0.8365, 0.7152], ["Al", 0.695, 0.1479, 0.3775], ["Hf", 0.9433, 0.3819, 0.3792], ["Al", 0.9878, 0.6161, 0.7333], ["O", 0.1756, 0.9018, 0.3079], ["Al", 0.6897, 0.5901, 0.38], ["N", 0.8604, 0.8205, 0.2332], ["Hf", 0.8573, 0.8931, 0.8259], ["O", 0.7149, 0.9895, 0.3195], ["N", 0.7329, 0.734, 0.4628], ["O", 0.7975, 0.7707, 0.9975], ["Hf", 0.288, 0.6986, 0.6917], ["Al", 0.1422, 0.9986, 0.7264], ["O", 0.1939, 0.4584, 0.0341], ["N", 0.9384, 0.5122, 0.0581], ["Hf", 0.5106, 0.6922, 0.204], ["N", 0.5921, 0.5496, 0.9621], ["N", 0.4302, 0.3942, 0.8411]]}, "run_times": ["r²SCAN and HSE06 on the channel's crystal in our DFT code (4 atoms): 11 s on 16 vCPUs (Intel Xeon).", "melt, quench and vibrations of the glass with PET-MAD, 6 runs (111 atoms): 2,237 to 5,123 s each on 4 vCPUs (AMD EPYC).", "r²SCAN relaxation of the glass in our DFT code, 6 runs (111 atoms): 168 to 415 s each on 16 vCPUs (AMD EPYC, Intel Xeon).", "levels of the glass in our DFT code, once with HSE06 and twice with dielectric-dependent PBE0, 6 runs (111 atoms): 306 to 1,129 s each on 16 vCPUs (AMD EPYC, Intel Xeon).", "melt and quench of the insulator on the channel with PET-MAD, 10 runs (297 atoms): 852 to 1,817 s each on 16 vCPUs (AMD EPYC, Intel Xeon).", "r²SCAN relaxation of the stack in our DFT code, 10 runs (387 atoms): 419 to 1,019 s each on 16 vCPUs (AMD EPYC, Intel Xeon)."]}